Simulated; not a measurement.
{"formula": "Eu2PdH6", "space_group": "I4/mmm", "property": "band gap", "method": {"name": "HSE06, without phonons or spin–orbit coupling", "program": "dft", "known_error": "In our tests HSE06 closed several narrow gaps, of up to 0.3 eV, and an optical one of 0.75 eV. A zero can also be false where the real crystal has a lower symmetry."}, "notes": ["The run keeps the crystal's symmetry, so it could miss a gap that needs orbitals or charges to order.", "The remaining notes are on the crystal's structure and ground state.", "r²SCAN puts Eu's filled 4f levels too high, which narrows the gap of a compound of divalent Eu or closes it, and its volume can be 5% too small.", "r²SCAN can choose the wrong magnetic order in a metal."], "caution": "The crystal's structure or ground state is in some doubt; see the notes after the results.", "values": {"band_gap_eV": 0.0}, "structure": {"cell": {"a": 3.784, "c": 13.559}, "sites": [["Eu", "4e", 0, 0, 0.353], ["Pd", "2a", 0, 0, 0], ["H", "4c", 0, 0.5, 0], ["H", "4d", 0, 0.5, 0.25], ["H", "4e", 0, 0, 0.1253]], "relaxed_in": "r²SCAN", "starting_structure": "a calculated one, made by putting other elements into a structure from the Materials Project or the Crystallography Open Database and relaxing it with the learned potential PET-OMat"}, "ground_state": {"method": "r²SCAN", "program": "dft", "energy_above_hull_meV_per_atom": 0, "band_gap_eV": 0.0, "magnetic_order": "ferromagnetic", "kind_of_order_is_decided_in_this_method": false}, "notes_on_the_results": {"notes": ["Neither spin has a gap at the Fermi level in HSE06.", "The remaining notes are on the crystal's structure and ground state.", "The magnetic order is undecided, since the lowest states are too close to rank with confidence."]}, "run_times": {"this_property": ["HSE06 single point with band energies, 2 runs (9 atoms, 147 k-points, bands at 11 k-points, spin-polarised): 14 to 32 s each on 16 vCPUs.", "PBEsol+U single point, 2 runs (9 atoms, 32 k-points, spin-polarised): 6 s each on 4 vCPUs (Intel Xeon).", "PBEsol+U search for the lowest filling of the orbitals (9 atoms, 32 k-points, spin-polarised, light settings): 5 s on 4 vCPUs (Intel Xeon).", "Together these used 13 vCPU-minutes."]}}